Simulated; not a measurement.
{"property": "capture of carriers at a defect's level", "host": "β-Ga₂O₃", "formula": "Ga2O3", "space_group": "C2/m", "defect": "C on a site of O next to Ti on a site of Ga", "symbol": "C_O–Ti_Ga", "level": "(+3/+2)", "lies_on": "site 1 of O's 3 kinds (3 Ga at a mean 1.91 Å in the crystal) and site 2 of Ga's 2 kinds (6 O at a mean 2.00 Å in the crystal)", "method": "Every value is calculated by DFT, and not measured, in our plane-wave PAW DFT code. Each is under its method's name: the screened hybrid HSE06; DD-r²SCAN, which is r²SCAN with a share of 1/ε∞ = 0.265 of unscreened exact exchange; the middle-range hybrid HISS; or plain r²SCAN, whose gap is too narrow. The cell has 170 sites, on r²SCAN's lattice, with one mean-value k-point and smooth cutoffs centred on 510 eV (HSE06 and HISS) and 540 eV (DD-r²SCAN and r²SCAN). Each charge's start came from a search of many sites, shapes and spins in r²SCAN and HSE06, on an earlier build. HSE06 relaxed those starts. To find two states that a downhill path joins, one charge's structure is then given the other charge and relaxed. Each method relaxed both states at those spins, and followed each along the line through the minima, with closed shells kept unpolarised. Lower electronic states were searched for at both minima's structures, and not at the other points. The points take a looser SCF tolerance than the default, which moved a test's energy by under 0.2 meV. Where the carrier leaves its orbital on the defect, the difference of the two curves is extended as a straight line. Levels have Kumagai and Oba's correction (Phys. Rev. B 89, 195205), and count from that method's own band edges. The ions beyond the cell are added, as a second vibration that a point charge displaces, to the relaxation energies, Huang–Rhys factors, light, barriers and cross-sections. Cross-sections follow Alkauskas, Yan and Van de Walle (Phys. Rev. B 90, 075202), on each method's anharmonic curves. All take HSE06's electron–phonon coupling with the bands within 26 meV of the edge, uncorrected for the cell's charge, and a point charge's Sommerfeld factor at HSE06's harmonic mean mass. That analysis is by our own code. There is no spin–orbit coupling, dispersion term, vibrational entropy or narrowing of the gap by vibrations.", "lab_check": {"result": "This kind missed most of the marks that were set before it was compared with measurements. Only its levels passed. The figures are HSE06's, mostly for Si, Ge and GaN, and no gate oxide or silicon nitride was checked.", "levels": "Passed in HSE06 and DD-r²SCAN, and missed in the other two. 55 of 57 were found, and missed by 0.13 eV on average (10% of the gap), and by up to 0.67. DD-r²SCAN's missed by 0.13, HISS's by 0.18 and r²SCAN's by 0.28. Differences within a host missed by 0.14 eV, which is 90% of their mean size, though those over 0.2 eV had the right sign in 93% of pairs. The only three in oxides (Ga₂O₃ and ZnO) were all about 0.4 eV too shallow (34 to 71% of their depth). HSE06's gaps of GaN and AlN are 8% too narrow, and the other hybrids' 5 to 16% too wide. Oxides' gaps may be further off.", "relaxation_energies": "Missed. 20 were too large by 0.17 eV on average (53% of the measured mean), as an offset and not a factor, and the other hybrids' were larger still. In GaN about 0.07 eV of that comes from how the measured ones are defined. Changes within a host were good to 28%, and those over 0.1 eV had the right sign in 96% of pairs. Ten phonon energies were 37% too low, largely as they leave out the ions beyond the cell.", "light": "Missed. All 16 energies were too low, by 0.45 eV on average (17%; DD-r²SCAN's missed by 12% and HISS's by 11%) and by up to 1.3 in ZnO, though changes over 0.2 eV within a host all had the right sign. Ten widths in GaN were within 11% on average, but their order was unreliable.", "cross_sections": "Missed badly. 30 of 44 got a value. The 16 that release under three times their relaxation energy were off by a median factor of 10, and by up to 10⁵. The other 14 were off by a median factor of about 6,000, and by up to 10¹⁰ or more, nearly all too low, as were all 7 at attractive centres.", "barriers": "Missed. The cross-sections' own had a value for only 11, which missed by 0.02 eV on average, or as much as their size. Of the 16 classical barriers on the curves, 8 were under 0.1 eV, and the rest were 0.12 to 2.3 eV. So a high barrier or a small cross-section here doesn't show that the real capture is slow."}, "known_error": "A random sample, of 69 levels of 25 defects, was repeated in HSE06 in a cell about twice as large, at one k-point. In gaps over 2 eV the levels moved by 0.3% of the gap on average, the relaxation energies by 1.5% of their mean and the barriers by 5% of theirs. In narrower gaps those were 1.3%, 7% and 27%, the last mostly in a few cases. Cross-sections typically moved under twofold, but at worst by over 10⁵ (in Ge). By the later, fuller set of those repeats, about one in nine distances between the minima, and one in seven Huang–Rhys factors, moved by 10% or more. Searching 26 crossings in all coordinates changed their barriers by about 20% of their mean, and lowered 5 by over 0.1 eV. In a small cell, VASP's HSE06 repeated 172 sums of the two relaxation energies to 0.3% of their mean in the wider gaps, and to 0.5% in the narrower. In one more it ended in another electronic state, and was 55% higher. A barrier that rests on an extended curve is rough. Searching 61 defects again, with three times the random moves, found a lower state at 7 of their 183 stable charges (4%).", "definitions": "Q is the mass-weighted distance along the straight line from the higher charge's minimum (x = 0) to the lower's (x = 1). A charge's relaxation energy is its energy at the other's structure above its own minimum. Its phonon energy is from the cell's curvature along Q about that minimum, and its Huang–Rhys factor counts the phonons in its relaxation. A barrier on the curves is the least classical energy at which the two states meet, with the carrier at its band's edge. Tunnelling or a crossing off the line can make a real activation energy far lower, and a repulsive centre's field adds to it. Marcus's is (released − λ)²/4λ, for the mean relaxation energy λ, where the two are within twofold. A capture is inverted if it releases more than the final charge's relaxation energy. Light's energies are vertical ones, between the level and that band's edge. They're given where they lie in the gap and both charges keep the carrier on the defect, and don't show that it glows. A width is at half height, for a Gaussian. It takes one vibration along the line for all those in the cell, and so is narrower than they would give wherever soft and stiff ones both take part. A cross-section is for direct capture by many phonons alone, into one final structure, and is the coefficient over √(3kT/m), with the density-of-states mass. It leaves out capture through excited or hydrogen-like states, other vibrations, Auger capture and light, so a real one can be far larger. The carrier is taken to be in its band, though many oxides trap holes by themselves. A host's atom between the sites, with an empty site beside it, has sometimes just swung aside by about 1 Å, with its bonds whole. A small v is a vacancy.", "notes_with_values_in_HSE06_unless_they_name_another_method": ["In this host HSE06 traps a hole with no defect, about 0.24 eV from its band's edge. So a defect binds one only by as much as its level is deeper than that.", "Some of these results are doubtful; see the notes after them."], "band_gap_eV": {"HSE06": 4.21, "DD-r²SCAN": 5.54, "HISS": 5.39, "r²SCAN": 3.02}, "level_above_valence_band_eV": {"HSE06": 2.24, "DD-r²SCAN": 2.89, "HISS": 2.9, "r²SCAN": 1.3}, "distance_between_the_minima_u½Å": {"HSE06": 2.4, "DD-r²SCAN": 2.49, "HISS": 2.47, "r²SCAN": 2.36}, "longest_move_of_an_atom_Å": {"HSE06": 0.18, "DD-r²SCAN": 0.18, "HISS": 0.18, "r²SCAN": 0.17}, "part_of_each_relaxation_energy_from_ions_beyond_the_cell_eV": 0.3, "states": [{"charge": 3, "net_spin_μB": 0, "structure_in_HSE06": "One C lies between the sites, with 1 O at 1.26 Å, 1 Ga at 2.03 Å and 1 Ti at 2.16 Å. One Ti lies on a 6-fold site of Ga, with 5 O at 1.89 to 2.07 Å and 1 C at 2.16 Å. A 3-fold site of O is empty, 1.04 Å from the C and 2.14 Å from the Ti. Those two atoms are 2.16 Å apart. Of the host's other atoms, these have drawn apart: Ga–O from 1.94 to 3.10 Å.", "relaxation_energy_eV": {"HSE06": 1.23, "DD-r²SCAN": 1.31, "HISS": 1.33, "r²SCAN": 1.13}, "phonon_energy_meV": {"HSE06": 37, "DD-r²SCAN": 37, "HISS": 38, "r²SCAN": 36}, "Huang_Rhys_factor": {"HSE06": 29.0, "DD-r²SCAN": 31.0, "HISS": 31.0, "r²SCAN": 27.0}}, {"charge": 2, "net_spin_μB": 1, "structure_in_HSE06": "One C lies 0.99 Å from a 3-fold site of O, with 1 O at 1.35 Å, 1 Ga at 1.99 Å and 1 Ti at 2.02 Å. One Ti lies on a 6-fold site of Ga, with 5 O at 1.92 to 2.10 Å and 1 C at 2.02 Å. Those two atoms are 2.02 Å apart. Of the host's other atoms, these have drawn apart: Ga–O from 1.94 to 3.02 Å.", "relaxation_energy_eV": {"HSE06": 1.21, "DD-r²SCAN": 1.26, "HISS": 1.21, "r²SCAN": 1.14}, "phonon_energy_meV": {"HSE06": 37, "DD-r²SCAN": 37, "HISS": 37, "r²SCAN": 36}, "Huang_Rhys_factor": {"HSE06": 28.0, "DD-r²SCAN": 30.0, "HISS": 28.0, "r²SCAN": 27.0}}], "electron_capture": {"reaction": "C_O–Ti_Ga(+3) + e⁻ → C_O–Ti_Ga(+2)", "centre": "attractive", "energy_released_eV": {"HSE06": 1.97, "DD-r²SCAN": 2.65, "HISS": 2.49, "r²SCAN": 1.72}, "barrier_rests_on_an_extended_curve_in": "DD-r²SCAN, HISS and r²SCAN", "barrier_on_the_curves_eV": {"r²SCAN": 0.08}, "Marcus's_barrier_eV": {"HSE06": 0.12, "DD-r²SCAN": 0.36, "HISS": 0.29, "r²SCAN": 0.08}, "emitted_light_eV": {"HSE06": 0.76, "DD-r²SCAN": 1.39, "HISS": 1.28, "r²SCAN": 0.59}, "its_width_at_0_K_eV": {"HSE06": 0.55, "DD-r²SCAN": 0.55, "HISS": 0.52}, "absorbed_light_that_frees_the_carrier_eV": {"HSE06": 3.19, "DD-r²SCAN": 3.97, "HISS": 3.82, "r²SCAN": 2.85}, "doubts_on_the_cross_section": "An attractive centre often captures much faster through its hydrogen-like states.", "direct_multiphonon_cross_section_at_300_K_cm²": {"HSE06": 7.2e-15, "DD-r²SCAN": 5.2e-18, "HISS": 1e-17, "r²SCAN": 2.4e-14}, "its_range_among_the_hybrids_in_decades": 3.1, "in_HSE06": {"coupling_eV_per_u½Å": 0.034, "coupling_taken_at": "C_O–Ti_Ga(+2)", "Sommerfeld_factor_at_300_K": 23.0, "coefficient_at_300_K_cm³_per_s": 1.6e-07, "cross_section_cm²": {"150 K": 7e-15, "450 K": 9.1e-15}, "its_activation_energy_near_300_K_eV": 0.01}}, "hole_capture": {"reaction": "C_O–Ti_Ga(+2) + h⁺ → C_O–Ti_Ga(+3)", "centre": "repulsive", "energy_released_eV": {"HSE06": 2.24, "DD-r²SCAN": 2.89, "HISS": 2.9, "r²SCAN": 1.3}, "barrier_on_the_curves_eV": {"r²SCAN": 0.01}, "Marcus's_barrier_eV": {"HSE06": 0.22, "DD-r²SCAN": 0.5, "HISS": 0.52, "r²SCAN": 0.01}, "emitted_light_eV": {"HSE06": 1.02, "DD-r²SCAN": 1.57, "HISS": 1.57, "r²SCAN": 0.17}, "its_width_at_0_K_eV": {"HSE06": 0.56, "DD-r²SCAN": 0.58, "HISS": 0.59}, "absorbed_light_that_frees_the_carrier_eV": {"HSE06": 3.45, "DD-r²SCAN": 4.15, "HISS": 4.11, "r²SCAN": 2.43}, "doubts_on_the_cross_section": "A point charge overstates the repulsion of so heavy or weakly screened a carrier.", "direct_multiphonon_cross_section_at_300_K_cm²": {"HSE06": "under 1e-24", "DD-r²SCAN": "under 1e-24", "HISS": "under 1e-24", "r²SCAN": 2e-24}, "in_HSE06": {"coupling_eV_per_u½Å": 0.0057, "coupling_taken_at": "C_O–Ti_Ga(+3)", "Sommerfeld_factor_at_300_K": 2.8e-09}}, "agreement_between_methods": {"the_level_lies": {"in the gap's upper half": "HSE06, DD-r²SCAN and HISS", "in the gap's lower half": "r²SCAN"}, "the_lower_barrier_on_the_curves_is": {"the electron's": "HSE06", "neither, within 0.05 eV or both too high": "DD-r²SCAN and HISS", "the hole's": "r²SCAN"}, "the_electron's_capture_is": {"inverted": "HSE06, DD-r²SCAN, HISS and r²SCAN"}, "the_hole's_capture_is": {"inverted": "HSE06, DD-r²SCAN, HISS and r²SCAN"}, "range_of_λ_among_the_hybrids_as_percent_of_its_mean": 6}, "atoms_in_HSE06": {"orbital_that_takes_the_carrier": "By Löwdin's projections at x = 0.5 and one k-point, which can make like atoms differ, it has 37% on C1 (mostly p), 29% on Ti1 (mostly d) and 12% on O1 (mostly p), and 1% on the half of the atoms that is furthest from the defect.", "bonds_and_near_distances_that_change_most_Å_from_+3_to_+2": ["O1–Ga5 2.452 → 2.248", "C1–Ti1 2.159 → 2.018", "Ga6–O7 2.298 → 2.172", "O4–Ti1 1.941 → 2.067", "O1–C1 1.261 → 1.347", "O3–Ga4 2.017 → 1.939"], "columns": "atom | place at x = 0, in Å from the defect's middle | move to x = 1, in Å | moments at x = 0 and 1, in μB | Bader charges likewise", "nearest_atoms": ["C1 | 0.56 0.05 -0.67 | 0.01 0.08 0.00 | 0.00 0.39 | 0.25 -0.18", "Ti1 | -0.50 -0.85 0.98 | 0.08 0.07 -0.14 | 0.00 0.25 | 2.34 2.25", "O1 | 1.76 -0.22 -0.96 | 0.06 0.02 -0.09 | 0.00 0.12 | -1.27 -1.27", "O2 | -2.30 -0.70 0.46 | 0.01 0.00 -0.03 | 0.00 0.00 | -1.30 -1.32", "O3 | -0.15 -2.23 -0.30 | 0.04 -0.10 0.00 | 0.00 0.04 | -1.27 -1.30", "O4 | -0.58 -2.26 2.31 | 0.02 0.00 -0.04 | 0.00 0.00 | -1.32 -1.34", "Ga1 | -0.51 0.75 -2.25 | -0.01 0.00 0.04 | 0.00 0.03 | 1.80 1.79", "O5 | -0.63 0.80 2.16 | 0.03 0.03 0.03 | 0.00 0.02 | -1.34 -1.35", "O6 | 1.45 -0.76 1.69 | 0.03 0.02 -0.03 | 0.00 0.00 | -1.33 -1.34", "Ga2 | -0.48 2.50 1.05 | 0.03 -0.04 -0.02 | 0.00 0.03 | 2.01 2.00", "O7 | 1.41 2.20 1.45 | 0.04 0.08 0.06 | 0.00 0.01 | -1.33 -1.34", "Ga3 | 2.91 -0.69 0.60 | -0.03 0.03 -0.11 | 0.00 0.01 | 1.97 1.97", "Ga4 | -0.42 -3.85 0.86 | -0.01 0.01 0.01 | 0.00 0.01 | 2.05 2.05", "Ga5 | 2.73 0.96 -2.88 | -0.05 -0.02 0.09 | 0.00 0.00 | 2.03 2.04", "Ga6 | 1.32 3.90 3.00 | 0.01 -0.03 -0.02 | 0.00 0.00 | 2.05 2.05"]}, "curves_in_HSE06": {"columns": "x | Q in u½Å | the cell's energy in eV above its own minimum, of C_O–Ti_Ga(+3) | of C_O–Ti_Ga(+2). Brackets mark a point that the curve leaves out, as one charge's electrons are changing their state there or before it, and a dash one that wasn't obtained.", "points": ["-1.64 | -3.94 | 2.603 | –", "-1.21 | -2.90 | 1.403 | –", "-0.80 | -1.91 | 0.603 | (2.360)", "-0.39 | -0.93 | 0.142 | 1.706", "0.00 | 0.00 | 0.000 | 0.910", "0.25 | 0.60 | 0.059 | 0.518", "0.50 | 1.20 | 0.234 | 0.233", "0.75 | 1.80 | 0.524 | 0.059", "1.00 | 2.40 | 0.930 | 0.000", "1.39 | 3.33 | 1.781 | 0.144", "1.79 | 4.29 | 2.933 | 0.607", "2.19 | 5.25 | 4.327 | 1.408", "2.60 | 6.24 | (5.864) | 2.610"]}, "host_crystal": {"primitive_cell_Å": ["0.0000 3.0398 0.0000", "-1.3888 0.0000 5.6410", "6.1283 -1.5199 0.0022"], "supercell_matrix": [[-2, -2, -1], [-4, 1, 0], [1, -1, -2]], "nearest_image_Å": 12.6, "means_over_directions_in_r²SCAN": {"optical_permittivity": 3.78, "static_permittivity": 11.0, "mean_longitudinal_optical_phonon_meV": 80}, "masses_of_one_band_and_valley_in_HSE06": {"electron": {"density_of_states": 0.27, "harmonic_mean": 0.27}, "hole": {"density_of_states": 3.7, "harmonic_mean": 3.6}}}, "notes_on_the_results": {"notes_with_values_in_HSE06_unless_they_name_another_method": ["This C_O–Ti_Ga(+3) lies 0.15 eV above the lowest that was found at that charge, and so is metastable. The level between the two charges' lowest states is at 2.39 eV from the valence band's edge.", "In C_O–Ti_Ga(+3), C has left its site.", "C_O–Ti_Ga(+2) is never the lowest charge (a negative U), by at least 0.39 eV: +3 and +1 are equal at 2.00 eV from the valence band's edge, though their lowest states and its own aren't all on one kind of site.", "In the search for starts this pair at +3 and +2 lay above its separated parts at every Fermi level, so there it isn't bound, and would last only while they can't move."]}, "run_times": ["HSE06 relaxation and search for lower electronic states in our DFT code, 4 runs (170 atoms): 22 to 46 s each on one H100.", "HSE06 in our DFT code: both charges' relaxations, the points of both curves, and the searches for lower electronic states (170 atoms): 215 s on one H100.", "HSE06 relaxation of the perfect supercell, and band edges in the primitive cell, in our DFT code (170 atoms): 19 s on one H200.", "HSE06 electron–phonon couplings with the band edges in our DFT code (170 atoms): 182 s on one H100.", "DD-r²SCAN in our DFT code: both charges' relaxations, the points of both curves, and the searches for lower electronic states (170 atoms): 379 s on one H100.", "DD-r²SCAN relaxation of the perfect supercell, and band edges in the primitive cell, in our DFT code (170 atoms): 17 s on one H200.", "HISS in our DFT code: both charges' relaxations, the points of both curves, and the searches for lower electronic states (170 atoms): 363 s on one H100.", "HISS relaxation of the perfect supercell, and band edges in the primitive cell, in our DFT code (170 atoms): 51 s on one H200.", "r²SCAN in our DFT code: both charges' relaxations, the points of both curves, and the searches for lower electronic states (170 atoms): 1,244 s on 32 vCPUs (AMD EPYC 9755).", "r²SCAN relaxation of the perfect supercell, and band edges in the primitive cell, in our DFT code (170 atoms): 20 s on 32 vCPUs (AMD EPYC)."]}